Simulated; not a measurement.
{"formula": "Sc3S2", "space_group": "R-3c", "property": "orbital make-up of the electronic states", "method": {"name": "r²SCAN, with Löwdin's projections of the states", "program": "our DFT code", "known_error": "In our tests on 61 crystals, our DFT code and VASP agreed within 0.05 eV on a centre and 1 point on a share nine times in ten, but another choice of orbitals often changes a share by 10 to 60% of itself, and typically moves a centre by 0.1 eV, or by 0.3 for an early metal's d and 0.7 for a metal's p."}, "notes": ["Our DFT code projects the states on free atoms' orbitals, made orthogonal by Löwdin's method, and our own script averages over energy, so counts and shares are approximate.", "A shell's centre is the mean energy of the middle 80% of its filled states, over all its element's atoms, and its marks are the means around their 10% and 90% points. Its count includes its share of the bonds, so a formally empty shell has one too.", "Energies are from the Fermi level, and states are counted down to −17 eV. A shell may have gaps between its marks, so its centre is a mean and needn't be a level. Weight in a distant band can pull a mark far out, and the centre too.", "Densities of states are of both spins, and are converged to about 5%, except beside narrow peaks and in dips. Those at the Fermi level are averaged over about 0.1 eV, so beside a steep edge they take in its tail.", "The rest of the states lies in shells that aren't named, such as most elements' outer s, or in no orbital, as between the atoms. Most metals' empty p shells aren't projected on, so their neighbours' counts and shares take in part of that weight.", "The d shell of Sc is wide enough to take in part of the neighbours' states, so its weight in the filled states and at the Fermi level can be too high."], "caution": "The crystal's structure or ground state is in some doubt; see the notes after the results.", "structure": {"cell": {"a": 6.229, "c": 17.771}, "sites": [["Sc", "18e", 0.3245, 0, 0.25], ["S", "12c", 0, 0, 0.1603]], "relaxed_in": "r²SCAN", "starting_structure": "a calculated one from the Alexandria database"}, "values": {"filled_shells": {"Sc 3d": {"electrons_per_atom": 2.0, "centre_eV": -2.29, "lower_mark_eV": null, "upper_mark_eV": -0.2}, "S 3p": {"electrons_per_atom": 4.7, "centre_eV": -5.39, "lower_mark_eV": -6.5, "upper_mark_eV": -4.4}}, "states_at_the_fermi_level_per_eV_per_atom": 0.73, "mean_states_per_eV_per_atom_in_ranges_from_the_fermi_level": {"−1.5 to 0 eV": 0.66, "−0.3 to 0 eV": 0.74, "0 to 0.3 eV": 0.61, "0 to 1.5 eV": 0.7}, "shares_at_the_fermi_level_percent": {"Sc 3d": 83, "S 3p": 4, "the rest": 14}, "states_at_the_fermi_level_per_eV_per_atom_of_its_element": {"Sc 3d": 1.01, "S 3p": 0.067}}, "ground_state": {"method": "r²SCAN", "program": "our DFT code", "energy_above_hull_meV_per_atom": 97, "magnetic_order": "none"}, "notes_on_the_results": {"notes": ["Part of Sc 3d lies far down, among the s bands, which pull its lower mark down to −8.1 eV, so that isn't given as a value.", "Within 1.5 eV of the Fermi level the density of states, per eV and atom and averaged over about 0.1 eV, is highest (1.36) at the upper end of that range. Within 1.5 eV of the Fermi level it is lowest (0.031) at the lower end of that range.", "The remaining notes are on the crystal's structure and ground state.", "Another structure of this formula, one from Alexandria in space group R-3m, lies 88 meV per atom below the crystal."]}, "run_times": {"this_property": ["Our DFT code, r²SCAN single point with density of states (10 atoms, 7×7×7 k-mesh, 13×13×13 k-mesh for the density of states): 16 s on 16 vCPUs (AMD EPYC)."]}}